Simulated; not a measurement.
{"formula": "LiTaRuSi", "space_group": "F-43m", "property": "spin–orbit splittings at the band edges", "method": {"name": "r²SCAN with spin–orbit coupling", "program": "dft", "known_error": "In our tests on 11 semiconductors with no atom heavier than tellurium, r²SCAN's split-off energies were typically 5% under the measured ones (in Carrier and Wei, arXiv:cond-mat/0403409), while its gaps are usually too narrow, and its spin splittings have had only one test against measurement (Sakano et al., arXiv:1205.3005)."}, "notes": ["The bands, and so the gap, were made self-consistent with spin–orbit coupling, with no atom moved.", "Coordinates of k are in the reciprocal axes of the conventional cell.", "The remaining notes are on the crystal's structure and ground state.", "In an intermetallic compound, boride, carbide or silicide of a transition metal, the gap in r²SCAN can be too wide as well as too narrow."], "structure": {"cell": {"a": 6.008}, "sites": [["Li", "4a", 0, 0, 0], ["Ta", "4c", 0.25, 0.25, 0.25], ["Ru", "4b", 0.5, 0.5, 0.5], ["Si", "4d", 0.75, 0.75, 0.75]], "relaxed_in": "r²SCAN", "starting_structure": "a calculated one from the Open Quantum Materials Database"}, "values": {"r²SCAN_gap_without_the_coupling_eV": 0.74, "r²SCAN_gap_with_the_coupling_eV": 0.72, "valence_top_at": "near k = (0.49, 0.49, 0.49)", "conduction_bottom_at": "X", "valence_spin_splitting_meV": 16, "valence_spin_splitting_coefficient_α_eV_Å": 0.32, "conduction_spin_splitting_meV": 0, "conduction_spin_splitting_coefficient_α_eV_Å": 0.18}, "ground_state": {"method": "r²SCAN", "program": "dft", "energy_above_hull_meV_per_atom": 0, "magnetic_order": "none"}, "notes_on_the_results": {"notes": ["Without the coupling, neither edge is a threefold level that lies clear of the other bands, so no split-off energy is given.", "Spins at the valence edge: the band's two branches lie 16 meV apart. The edge lies 0.025 Å⁻¹ from L, where time reversal makes them meet, and 3.8 meV higher than the band there. Near L they part by 2αk, with a linear coefficient α of 0.32 eV Å along [1 1 1] and next to nothing across it. The two branches carry next to no spin.", "Spins at the conduction edge: the band's two branches lie within 1 meV of each other. Near X they part by 2αk, with a linear coefficient α of 0.18 eV Å across [1 0 0] and next to nothing along it. The spins turn the opposite way to k as k goes round the point, in Dresselhaus's pattern. Their component along any one axis makes up at most 50% of their squared length, with each direction of k weighted by its splitting squared. The points that are equivalent to it, or nearly, have other axes, and over them all the share is 33%. Rashba's pattern makes up 0% of the spins' squared length, with the same weights."]}, "run_times": {"this_property": ["r²SCAN+SOC single point with band energies (4 atoms, 7×7×7 k-mesh, with a search for the band edges over many further k-points): 10 s on 4 vCPUs (Intel Xeon)."]}}